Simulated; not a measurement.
{"formula": "RbPdH", "space_group": "Cmcm", "property": "refractive index and optical absorption", "method": {"name": "r²SCAN by independent particles, moved to HSE06's gap, without excitons, local fields, phonons or spin–orbit coupling", "program": "dft", "known_error": "In our tests on 54 crystals with direct gaps over 1.2 eV, it missed the refractive index measured below the gap by 3% on average, while Abbe numbers were about a quarter too high, and absorption near the edge was often only half the measured."}, "notes": ["The onsets share the error of HSE06's gap. In our tests on nine compounds of Pd, Pt or Ir without moments, none an oxide, fluoride or chloride, HSE06 missed the measured gap by 0.3 eV on average, either way.", "Coordinates of k are in the reciprocal axes of the conventional cell."], "caution": "Some of these results are doubtful; see the notes after them.", "structure": {"cell": {"a": 5.764, "b": 9.225, "c": 5.48}, "sites": [["Rb", "4c", 0, 0.3293, 0.25], ["Pd", "4a", 0, 0, 0], ["H", "4c", 0, 0.8851, 0.25]], "relaxed_in": "r²SCAN", "starting_structure": "a guess, made by putting other elements into another crystal's structure, and relaxing or resizing it with learned potentials"}, "values": {"refractive_index_at_long_wavelengths": 2.23, "electronic_permittivity": 5.02, "refractive_index_at_589_nm": 2.66, "refractive_index_at_589_nm_by_polarisation": {"along a": 2.39, "along b": 2.27, "along c": 3.33}, "birefringence_at_long_wavelengths": 0.425, "birefringence_at_589_nm": 1.06, "abbe_number": null, "onset_of_direct_absorption_at_1_per_μm_eV": 1.87, "onset_above_band_gap_eV": 0.08, "onset_of_direct_absorption_at_10_per_μm_eV": 2.72, "direct_absorption_at_589_nm_per_μm": 3.8, "efficiency_of_an_ideal_solar_cell_0.5_μm_thick_by_direct_absorption_percent": 24.0}, "ground_state": {"method": "r²SCAN", "program": "dft", "energy_above_hull_meV_per_atom": 0, "magnetic_order": "none"}, "notes_on_the_results": {"notes": ["Every transition is moved up by 0.78 eV, which makes the least direct gap 1.85 eV, as in HSE06. The band gap in HSE06 is 1.79 eV, and without phonons nothing is absorbed between the two.", "The transition across r²SCAN's least direct gap, at the zone-boundary point k = (0.5, 0.5, 0), is weak: its Kane energy 2|p|²/m is 0.45 eV, as a mean over polarisations (0.00 along a, 0.00 along b and 1.4 along c). The first transition at that point whose mean Kane energy is 1 eV or more lies 1.01 eV higher.", "Some polarisation reaches 1 per μm at 1.85 eV, and at 2.71 eV all of them do, a spread of 0.86 eV. By axis, it is first reached at 2.60 eV along a, 2.71 eV along b and 1.85 eV along c.", "Up to 9 eV, the mean ε₂, smoothed by 0.1 eV, has peaks of 6.5 at 3.6 eV and 2.5 at 8.4 eV.", "Light of 589 nm lies above the direct gap, so the index there is the real part of a complex one, which we haven't tested and which can change fast with the wavelength. The mean index rises by 0.0693 from 656 to 486 nm, for an Abbe number of 24.0, which doesn't count, since the crystal absorbs at or near those wavelengths.", "The mean indices, the absorption, its onsets and the efficiency are from n and k averaged over the three principal polarisations, whose permittivities are the eigenvalues of the complex tensor. The electronic permittivity is the mean of those eigenvalues in the static limit, and so needn't be the mean index squared. At 589 nm the three polarisations have indices of 2.27, 2.39 and 3.33, and coefficients 4πk/λ of 0.06, 0.14 and 11 per μm. Where the polarisations differ much, a real film or powder can be far from their mean, depending on its grains' size and orientation.", "Sunlight (AM1.5G) offers 20.0 mA/cm² above the band gap of 1.79 eV, of which a film 500 nm thick on a mirror, with no reflection at its front, absorbs 17.6 by direct transitions. With only the radiative loss of a perfect absorber with that gap, a film's efficiency would be 24.0%.", "Spin–orbit coupling, which is left out, narrows the band gap by 0.05 eV, and may move the onsets by as much.", "The remaining notes are on the crystal's structure and ground state.", "At its size, the gap in r²SCAN is typically 20 to 40% too narrow, by our tests, and can be under half the real one."]}, "run_times": {"this_property": ["HSE06 single point with band energies (6 atoms, 5×5×5 k-mesh, bands at 3 k-points): 10 s on 16 vCPUs (AMD EPYC).", "r²SCAN single point with independent-particle optics (6 atoms, 5×5×5 k-mesh, 66 bands, k·p interpolation between the k-points): 32 s on 4 vCPUs (AMD EPYC).", "r²SCAN single point with independent-particle optics (6 atoms, 5×5×5 k-mesh, 1 k-point for the optics, 20 empty bands): 7 s on 4 vCPUs (AMD EPYC).", "Together these used 5.3 vCPU-minutes."]}}